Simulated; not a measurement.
{"formula": "PrCu2Si2", "space_group": "I4/mmm", "property": "phonon spectrum", "method": {"name": "harmonic phonons by finite displacements in r²SCAN", "program": "Our DFT code for the forces and phonopy 4.13 for the interpolation, with our own scripts for the force constants and sums", "known_error": "In our tests on crystals that r²SCAN makes metals without moments, the entropy at 298 K was typically 2% from the measured one and at worst 13% too low (13 crystals), the highest optical frequency at Γ, without any longitudinal shift, typically 4% and at worst 14% (14), and the zone's boundary wasn't tested."}, "notes": ["The force constants are from frozen waves at 10 distinct wavevectors, on a superlattice that is at least 11 Å across.", "The electrons are smeared by 0.15 eV, which weakens any anomaly that comes from the Fermi surface.", "The sums over the modes are given whether or not the crystal survives to each temperature, and leave out anharmonicity, thermal expansion and the electrons' part.", "The sums also lack the part of the 4f electrons that are held in the core.", "The k-points can move a metal's low modes far: in our tests a denser mesh raised one by half in one metal, and made a large imaginary one real in another.", "An instability that the Fermi surface causes between the calculated wavevectors could be missed, as could a weak one to a uniform strain.", "The Debye temperature is that of a Debye spectrum with the same mean frequency, and can lie far from the usual one, which rests on the sound waves.", "The dispersion's lines are in the reciprocal axes of the conventional cell, and run from Γ up to the wave that doubles the primitive cell. A point with * is interpolated, which is least sure for the lowest branches, and can make a real mode imaginary.", "Wavevectors q are in the reciprocal axes of the conventional cell.", "Our tests of these vibrations against measurement had no crystal with a partly filled 4f shell in the core.", "The remaining notes are on the crystal's structure and ground state.", "Pr is calculated as trivalent, with its 4f electrons held in the core, so their moment and levels are left out. Its PAW file is pslibrary's, regenerated with an added f projector that was set by agreement with VASP."], "structure": {"cell": {"a": 4.094, "c": 9.901}, "sites": [["Pr", "2a", 0, 0, 0], ["Cu", "4d", 0, 0.5, 0.25], ["Si", "4e", 0, 0, 0.3777]], "relaxed_in": "r²SCAN", "starting_structure": "a calculated one from the Materials Project"}, "values": {"has_imaginary_modes": false, "highest_frequency_cm-1": 391, "optical_frequencies_at_gamma_cm-1": [103, 103, 143, 144, 144, 154, 264, 288, 288, 315, 315, 391], "frequencies_at_zone_boundary_cm-1": {"q = (0, 0, 1)": [85, 85, 110, 110, 113, 122, 122, 160, 166, 282, 293, 293, 306, 306, 363], "q = (1/2, 1/2, 0)": [91, 129, 132, 132, 138, 140, 150, 151, 155, 272, 309, 317, 318, 339, 383], "q = (1/2, 0, 1/2)": [97, 97, 103, 117, 132, 133, 155, 158, 164, 271, 301, 304, 312, 328, 372]}, "dispersion_cm-1": {"(ζ, 0, 0)": {"ζ = 0": [0, 0, 0, 103, 103, 143, 144, 144, 154, 264, 288, 288, 315, 315, 391], "ζ = 1/4*": [62, 72, 100, 107, 118, 139, 143, 144, 156, 263, 292, 297, 310, 323, 386], "ζ = 1/2": [94, 98, 103, 129, 130, 132, 151, 160, 160, 269, 302, 304, 309, 330, 377], "ζ = 3/4*": [87, 96, 109, 116, 121, 129, 144, 163, 164, 276, 298, 307, 307, 310, 367], "ζ = 1": [85, 85, 110, 110, 113, 122, 122, 160, 166, 282, 293, 293, 306, 306, 363]}, "(ζ, ζ, 0)": {"ζ = 0": [0, 0, 0, 103, 103, 143, 144, 144, 154, 264, 288, 288, 315, 315, 391], "ζ = 1/8*": [50, 52, 76, 106, 113, 141, 142, 143, 155, 263, 291, 292, 315, 317, 388], "ζ = 1/4": [91, 93, 104, 125, 133, 136, 141, 145, 156, 263, 299, 303, 318, 319, 384], "ζ = 3/8*": [95, 118, 121, 129, 141, 142, 149, 150, 153, 268, 306, 314, 319, 331, 382], "ζ = 1/2": [91, 129, 132, 132, 138, 140, 150, 151, 155, 272, 309, 317, 318, 339, 383]}, "(0, 0, ζ)": {"ζ = 0": [0, 0, 0, 103, 103, 143, 144, 144, 154, 264, 288, 288, 315, 315, 391], "ζ = 1/4*": [32, 32, 46, 104, 104, 143, 143, 148, 157, 265, 289, 289, 315, 315, 388], "ζ = 1/2": [60, 60, 83, 104, 104, 138, 138, 156, 163, 270, 293, 293, 312, 312, 380], "ζ = 3/4*": [79, 79, 105, 105, 106, 130, 130, 160, 166, 277, 293, 293, 308, 308, 369], "ζ = 1": [85, 85, 110, 110, 113, 122, 122, 160, 166, 282, 293, 293, 306, 306, 363]}}, "density_of_states": {"bin_width_cm-1": 20, "percent_of_modes": [0, 0, 1, 2, 7, 11, 17, 19, 3, 0, 0, 0, 0, 7, 4, 17, 5, 0, 4, 2]}, "mean_frequency_cm-1": 202, "mean_frequency_by_element_cm-1": {"Pr": 124, "Cu": 146, "Si": 296}, "debye_temperature_of_the_mean_frequency_K": 387, "widest_gap_cm-1": 97, "branch_groups": [{"branches": 9, "range_cm-1": [0, 166], "kinetic_energy_percent": {"Cu": 61, "Pr": 33}}, {"branches": 5, "range_cm-1": [263, 339], "kinetic_energy_percent": {"Si": 89, "Cu": 10}}, {"branches": 1, "range_cm-1": [363, 391], "kinetic_energy_percent": {"Si": 97}}], "zero_point_energy_meV_per_atom": 37.6, "vibrational_free_energy_meV_per_atom": {"50 K": 37, "100 K": 34, "200 K": 19, "298 K": -8, "600 K": -129, "1000 K": -349}, "vibrational_entropy_J_per_K_mol_atoms": {"50 K": 2.3, "100 K": 9.0, "200 K": 21.0, "298 K": 29.7, "600 K": 46.3, "1000 K": 58.9}, "isochoric_heat_capacity_J_per_K_mol_atoms": {"50 K": 5.8, "100 K": 13.7, "200 K": 20.6, "298 K": 22.7, "600 K": 24.4, "1000 K": 24.7}, "isochoric_specific_heat_at_298_K_J_per_g_K": 0.351, "mean_on_site_force_constant_N_per_m": {"Pr": 139, "Cu": 91, "Si": 153}, "rms_displacement_along_one_axis_at_298_K_Å": {"Pr": 0.067, "Cu": 0.086, "Si": 0.074}, "rms_displacement_along_one_axis_at_0_K_Å": {"Pr": 0.032, "Cu": 0.045, "Si": 0.048}, "rms_displacement_by_axis_at_298_K_Å": {"Pr": {"c": 0.074, "perpendicular to c": 0.063}, "Cu": {"c": 0.077, "perpendicular to c": 0.09}, "Si": {"c": 0.074, "perpendicular to c": 0.074}}}, "ground_state": {"method": "r²SCAN", "program": "our DFT code", "energy_above_hull_meV_per_atom": 0, "magnetic_order_without_4f_moments": "none"}, "notes_on_the_results": {"notes": ["The zone's boundary is listed only where a wave doubles the cell. The softest mode there has 52% of its kinetic energy on Cu, 30% on Pr and 19% on Si, and moves the atoms mostly perpendicular to c. Cu moves furthest."]}, "run_times": {"this_property": ["Our DFT code, r²SCAN single point (5 atoms, 1,152 k-points): 15 s on 4 vCPUs (Intel Xeon).", "Our DFT code, r²SCAN single point, 35 runs: from 11 s (5 atoms, 1,152 k-points) to 2.0 min (20 atoms, 288 k-points) on 16 vCPUs, summing to 37 min.", "phonopy, phonon spectrum and thermal properties from given force constants (5 atoms): 2 s on 4 vCPUs (AMD EPYC).", "phonopy, phonon density of states from given force constants (5 atoms): 2 s on 4 vCPUs (AMD EPYC).", "phonopy, phonon dispersion from given force constants (5 atoms): 2 s on 4 vCPUs (AMD EPYC).", "Together these used 9.8 vCPU-hours."]}}